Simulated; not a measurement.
{"formula": "Co5Ga3Ge2", "space_group": "Cmcm", "property": "orbital make-up of the electronic states", "method": {"name": "r²SCAN, with Löwdin's projections of the states", "program": "our DFT code", "known_error": "In our tests on 61 crystals, our DFT code and VASP agreed within 0.05 eV on a centre and 1 point on a share nine times in ten, but another choice of orbitals often changes a share by 10 to 60% of itself, and typically moves a centre by 0.1 eV, or by 0.3 for an early metal's d and 0.7 for a metal's p."}, "notes": ["Our DFT code projects the states on free atoms' orbitals, made orthogonal by Löwdin's method, and our own script averages over energy, so counts and shares are approximate.", "A shell's centre is the mean energy of the middle 80% of its filled states, over all its element's atoms, and its marks are the means around their 10% and 90% points. Its count includes its share of the bonds, so a formally empty shell has one too.", "Energies are from the Fermi level, and states are counted down to −12 eV, or −17 for Ga 4s, Ga 4p, Ge 4s and Ge 4p. A shell may have gaps between its marks, so its centre is a mean and needn't be a level. Weight in a distant band can pull a mark far out, and the centre too.", "Densities of states are of both spins, and are converged to about 5%, except beside narrow peaks and in dips. Those at the Fermi level are averaged over about 0.1 eV, so beside a steep edge they take in its tail.", "The rest of the states lies in shells that aren't named, such as most elements' outer s, or in no orbital, as between the atoms. Most metals' empty p shells aren't projected on, so their neighbours' counts and shares take in part of that weight.", "The remaining notes are on the crystal's structure and ground state.", "r²SCAN puts the magnetic metals Cr, Fe and Co too low in energy beside many of their compounds, so one that has been made can seem unstable, most of all where that element is among its competing phases.", "r²SCAN can give a metal moments that are too large, or that the real one lacks, and can choose the wrong order."], "values": {"filled_shells": {"Co 3d": {"electrons_per_atom": 7.9, "centre_eV": -2.07, "lower_mark_eV": -4.2, "upper_mark_eV": -0.6}, "Ga 4s": {"electrons_per_atom": 1.1, "centre_eV": -7.07, "lower_mark_eV": -10.3, "upper_mark_eV": -3.3}, "Ga 4p": {"electrons_per_atom": 2.3, "centre_eV": -4.16, "lower_mark_eV": -9.3, "upper_mark_eV": -1.1}, "Ge 4s": {"electrons_per_atom": 1.4, "centre_eV": -9.36, "lower_mark_eV": -11.7, "upper_mark_eV": -4.4}, "Ge 4p": {"electrons_per_atom": 2.9, "centre_eV": -4.15, "lower_mark_eV": -7.6, "upper_mark_eV": -1.2}}, "states_at_the_fermi_level_per_eV_per_atom": 0.52, "mean_states_per_eV_per_atom_in_ranges_from_the_fermi_level": {"−1.5 to 0 eV": 1.1, "−0.3 to 0 eV": 0.64, "0 to 0.3 eV": 0.41, "0 to 1.5 eV": 0.49}, "shares_at_the_fermi_level_percent": {"Co 3d": 75, "Ga 4p": 9, "Ge 4p": 8, "Ga 4s": 2, "Ge 4s": 1, "the rest": 4}, "states_at_the_fermi_level_per_eV_per_atom_of_its_element": {"Co 3d": 0.78, "Ga 4s": 0.038, "Ga 4p": 0.16, "Ge 4s": 0.024, "Ge 4p": 0.21}}, "structure": {"cell": {"a": 3.934, "b": 11.795, "c": 11.133}, "sites": [["Co", "4c", 0, 0.3379, 0.25], ["Co", "8f", 0, 0.1609, 0.1336], ["Co", "8f", 0, 0.4877, 0.6301], ["Ga", "4a", 0, 0, 0], ["Ga", "8f", 0, 0.33, 0.0152], ["Ge", "4c", 0, 0.6974, 0.25], ["Ge", "4c", 0, 0.9754, 0.25]], "relaxed_in": "r²SCAN", "starting_structure": "a guess, made by putting other elements into another crystal's structure, and relaxing or resizing it with learned potentials"}, "ground_state": {"method": "r²SCAN", "program": "our DFT code", "energy_above_hull_meV_per_atom": 56, "magnetic_order": "antiferromagnetic"}, "notes_on_the_results": {"notes": ["Within 1.5 eV of the Fermi level the density of states, per eV and atom and averaged over about 0.1 eV, is highest (1.50) at −1.00 eV. Within 1.5 eV of the Fermi level it is lowest (0.37) at the upper end of that range."]}, "run_times": {"this_property": ["Our DFT code, r²SCAN single point with density of states (40 atoms, 108 k-points, 612-point k-mesh for the density of states, spin-polarised): 7.6 min on 16 vCPUs (AMD EPYC)."]}}